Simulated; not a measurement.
{"formula": "C4H4BrCsN2O3", "space_group": "P2_1/c", "property": "surface energy and band edges", "of": {"face": "(1 0 0)", "termination": "Br, with CsO at 0.10 Å beneath it as cut"}, "method": {"name": "r²SCAN+rVV10 on a slab, with HSE06 for the band edges that are marked so", "program": "dft", "known_error": "In our tests on ten faces, ionisation energies were on average 0.4 eV off in HSE06 and 0.8 in r²SCAN, and up to 1.1 and 1.7 too low (MgO), and seven faces' affinities 0.3 and 0.4 eV off on average, and up to 0.9 and 1.2; the surface energy is untested."}, "notes": ["The band edges are the crystal's own, and leave out the face's states in the gap.", "The cut breaks 3.3 Cs–Br (3.56 Å) and 3.3 Cs–O (3.14 Å) bonds per nm², for the two new faces together.", "The slab is bare and stoichiometric. A learned potential (PET-OMat) chose its cut and starting positions, from which r²SCAN+rVV10 relaxed it, with its middle held. A reconstruction may have been missed.", "The remaining notes are on the crystal's structure and ground state.", "The gap in r²SCAN+rVV10 is typically 20 to 30% too narrow, by our tests."], "values": {"surface_energy_J_per_m2": 0.2, "ionisation_energy_eV": 6.1, "electron_affinity_eV": 2.57, "ionisation_energy_hse06_eV": 6.58, "electron_affinity_hse06_eV": 2.17, "gap_at_face_eV": 3.4, "filled_surface_states_above_valence_top_eV": 0.13, "tensile_surface_stress_averaged_over_directions_N_per_m": 0.1, "outer_atoms_move_out_from_slab_middle_A": {"Br": -0.04}}, "structure": {"cell": {"a": 8.974, "b": 9.06, "c": 13.546, "beta": 131.85}, "sites": [["Cs", "4e", 0.1399, 0.1088, 0.3651], ["C", "4e", 0.233, 0.6356, 0.6608], ["C", "4e", 0.3432, 0.7296, 0.1762], ["C", "4e", 0.3399, 0.5116, 0.5573], ["C", "4e", 0.3995, 0.7234, 0.0943], ["O", "4e", 0.1416, 0.6288, 0.6981], ["O", "4e", 0.3641, 0.1045, 0.0226], ["O", "4e", 0.4548, 0.6109, 0.0779], ["N", "4e", 0.2517, 0.5135, 0.6095], ["N", "4e", 0.3962, 0.6444, 0.5429], ["H", "4e", 0.2002, 0.0871, 0.1128], ["H", "4e", 0.2641, 0.6289, 0.1621], ["H", "4e", 0.4861, 0.7313, 0.2799], ["H", "4e", 0.4683, 0.6382, 0.5079], ["Br", "4e", 0.126, 0.1801, 0.6315]], "relaxed_in": "r²SCAN+rVV10", "starting_structure": "a measured one from the Crystallography Open Database", "slab": {"atoms": 180, "thickness_A": 20.1, "surface_cell": {"a": 9.06, "b": 13.55, "gamma": 90.0}}}, "ground_state": {"method": "r²SCAN+rVV10", "program": "dft", "energy_above_hull_meV_per_atom": 86, "magnetic_order": "none"}, "notes_on_the_results": {"notes": ["Another cut of this face gives 0.2 J/m²."]}, "run_times": {"this_property": ["The learned potential PET-OMat, first guess at the structure, which DFT may not use (60 atoms): 20 s on 4 vCPUs (Intel Xeon).", "The learned potential PET-OMat, screening and relaxations of candidate slabs, 5 runs: from 11 s (at most 128 atoms) to 23 min (at most 200 atoms, 6 faces) on 16 vCPUs (AMD EPYC), summing to 63 min.", "r²SCAN+rVV10 relaxation in a fixed cell, 10 runs (cell with vacuum): from 57 s (120 atoms, 4 k-points, 8 steps) to 4.3 min (180 atoms, 2 k-points, 18 steps) on 16 vCPUs, summing to 17 min.", "r²SCAN+rVV10 single point, 18 runs: from 9 s (60 atoms, 3×3×3 k-mesh) to 6.4 min (300 atoms, 4 k-points, cell with vacuum) on 16 vCPUs, summing to 20 min.", "r²SCAN+rVV10 single point with band energies, 6 runs: from 8 s (60 atoms, 8 k-points, bands at 1 k-point) to 9.5 min (300 atoms, 4 k-points, bands at 14 k-points, cell with vacuum) on 16 vCPUs, summing to 21 min.", "HSE06 single point with band energies (60 atoms, 8 k-points, bands at 1 k-point): 30 s on 32 vCPUs (Intel Xeon).", "HSE06 single point, 5 runs (cell with vacuum): from 69 s (120 atoms, 2 k-points) to 2.2 min (120 atoms, 4 k-points) on 16 vCPUs, summing to 8.3 min.", "Together these used 35 vCPU-hours.", "These runs were for 5 cuts of its faces together."]}}